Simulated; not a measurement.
{"formula": "Cd2SbP2I", "space_group": "C2/c", "property": "spin–orbit splittings at the band edges", "method": {"name": "r²SCAN with spin–orbit coupling", "program": "dft", "known_error": "In our tests on 11 semiconductors with no atom heavier than tellurium, r²SCAN's split-off energies were typically 5% under the measured ones (in Carrier and Wei, arXiv:cond-mat/0403409), while its gaps are usually too narrow, and its spin splittings have had only one test against measurement (Sakano et al., arXiv:1205.3005)."}, "notes": ["The bands, and so the gap, were made self-consistent with spin–orbit coupling, with no atom moved.", "The crystal has an inversion, which with time reversal keeps every level twofold, so no band's spins are split.", "Coordinates of k are in the reciprocal axes of the conventional cell.", "The remaining notes are on the crystal's structure and ground state.", "The gap in r²SCAN+rVV10 is typically 20 to 30% too narrow, by our tests."], "values": {"r²SCAN_gap_without_the_coupling_eV": 1.62, "r²SCAN_gap_with_the_coupling_eV": 1.62, "valence_top_at": "near k = (0.81, 0, −0.17)", "conduction_bottom_at": "near k = (0.01, 0.48, 0.01)", "valence_spin_splitting_meV": 0, "valence_spin_splitting_coefficient_α_eV_Å": 0, "conduction_spin_splitting_meV": 0, "conduction_spin_splitting_coefficient_α_eV_Å": 0}, "structure": {"cell": {"a": 8.691, "b": 9.681, "c": 7.816, "beta": 99.12}, "sites": [["Cd", "8f", 0.2274, 0.1338, 0.2853], ["Sb", "4e", 0, 0.7793, 0.25], ["P", "8f", 0.1102, 0.0432, 0.974], ["I", "4e", 0, 0.3696, 0.25]], "relaxed_in": "r²SCAN+rVV10", "starting_structure": "a calculated one, made by putting other elements into a structure from the Materials Project or the Crystallography Open Database and relaxing it with the learned potential PET-OMat"}, "ground_state": {"method": "r²SCAN+rVV10", "program": "dft", "energy_above_hull_meV_per_atom": 14, "magnetic_order": "none"}, "notes_on_the_results": {"notes": ["Without the coupling, neither edge is a threefold level that lies clear of the other bands, so no split-off energy is given."]}, "run_times": {"this_property": ["r²SCAN single point, 2 runs (12 atoms): 13 s (32 k-points) and 34 s (147 k-points) on 4 vCPUs (Intel Xeon).", "r²SCAN single point with band energies, 2 runs (12 atoms, 32 k-points): 7 s (bands at 86 k-points) and 20 s (bands at 59 k-points) on 16 vCPUs (Intel Xeon).", "r²SCAN single point with band energies (12 atoms, 32 k-points, bands at 29 k-points): 25 s on 4 vCPUs (Intel Xeon).", "r²SCAN+SOC single point with band energies (12 atoms, 32 k-points, with a search for the band edges over many further k-points): 24 s on 16 vCPUs (Intel Xeon).", "Together these used 18 vCPU-minutes."]}}